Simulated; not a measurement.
{"film": "amorphous Y₂Si₂O₇", "guest": "Tl", "charge": "+1", "method": "Plane-wave PAW DFT in our DFT code, at Γ, in fixed periodic cells with one added atom of the guest. Many starts were proposed by a learned potential, and r²SCAN found every structure here, with a cutoff of 330 eV, coarse grids and a held total spin. Energies are single points at those structures, with a free spin and the program's search for lower electronic states, in r²SCAN, r²SCAN+rVV10 and PBEsol at 570 eV, and in HSE06 and DD-PBE0 at 510 eV. (The cutoffs are smooth, and the program's warnings quote their upper ends, 10% higher.) Another method may prefer another site, spin or path than r²SCAN's. DD-PBE0 is PBE0 with 1/ε∞ of exact exchange, here 0.32. A full shell with a wide gap was tested for a magnetic state only in r²SCAN. There is no spin–orbit coupling, and no thermal or zero-point term. A cell's highest filled and lowest empty Kohn–Sham levels are given where they lie at the guest, shifted for its images, which can put them outside the gap.", "cells": "The film is modelled by 5 periodic cells, with no surface, which were chosen from 8 for a low energy and a wide gap. They were quenched from the melt, with springs to keep hot anions from pairing: 5 by the learned potential NEP89, under 1 GPa, at a median of about 9 K/ps. The learned potential PET-MAD-S 1.6 then annealed each briefly and kept whichever of 210 or more local disturbances lowered it, and r²SCAN+rVV10 relaxed it to zero stress. This record uses 2 of them.", "check_against_measurements": "This film and charge haven't been checked. In the method's main check, which it missed, singly charged ions' barriers in SiO₂ and As₂Se₃ were about a quarter too low. Six looser comparisons were from 56% too low to 31% too high, and four disputed or doubtful measurements were missed by factors of 2 to 9.", "known_errors": "Cells' barriers scatter by a median 21% of their mean. A missed chain leaves a barrier too high, and a missed site too low. Searched twice as hard from another seed, 11 barriers under 2.8 eV moved by a mean of 7% (37% at worst). Higher ones are usually too high: 11 moved by a mean of 12% (39% at worst), mostly downwards. The RPA, at r²SCAN's structures, differed from 113 full shells' barriers by a mean of 4%, and VASP's r²SCAN from 14 barriers by 1%. In cells four times as large, 9 barriers at charge +1 moved by a mean of 1.4%, and 3 other saddles weren't found again. Real films have rarer and deeper traps, and other defects, than a few small cells do.", "film_alone": {"atoms_in_a_cell": {"O": 70, "Si": 20, "Y": 20}, "density_g_per_cm3": 4.04, "r²SCAN_permittivity_at_Γ_as_a_median_of_three_cells": {"static": 10.99, "optical": 3.09}, "gap_at_Γ_eV": {"r²SCAN": 4.9, "r²SCAN+rVV10": 4.79, "PBEsol": 4.26, "HSE06": 6.02, "DD-PBE0": 7.46}}, "definitions": "A cell's barrier is the highest top on the lowest chain of hops found that takes the guest from its lowest site to a site at least 10 Å away, and counts from the lowest site. The search, in r²SCAN, pulled the guest from the low sites in many directions, ran elastic bands between some of them, converged the saddles that mattered, and relaxed to both sides of each. The other methods were run only at the first site and r²SCAN's one or two highest tops, so they can miss their own highest. It's that atom's own barrier, with no field and no other defect. The charge is the whole cell's, and the barrier has no correction for its images. The film's strain energy is that of its atoms as they stand, with the guest taken away, over the untouched film. Its lasting change compares the last site with the first, each emptied and relaxed. Two of the film's atoms count as bonded up to 0.33 Å over their covalent radii's sum, unless both are Si, Ge, B or P and they share two or more N, O or C neighbours. A bond is listed as broken or made only if their distance also changes by over 0.5 Å, and a metal's contacts with metals, Si or Ge aren't listed.", "this_charge's_mean_energy_over_the_stablest_at_mid-gap_eV": {"r²SCAN": 0.0, "HSE06": 0.0}, "mean_barrier_eV": {"r²SCAN": 3.63, "r²SCAN+rVV10": 3.62, "PBEsol": 3.27, "HSE06": 3.63, "DD-PBE0": 3.67}, "methods_spread_percent_of_r²SCAN's": 11, "methods_agree_on_the_cells'_order": true, "rates": {"about": "log₁₀ of the rate a second of such a move, from each method's mean barrier, with an assumed prefactor of 10¹³ a second, no field, and the film and the charge unchanged. An error of 0.2 eV is 1.5 powers of ten at 400 °C.", "100 °C": {"r²SCAN": -36.0, "r²SCAN+rVV10": -35.9, "PBEsol": -31.2, "HSE06": -36.0, "DD-PBE0": -36.6, "r²SCAN's_slowest_and_fastest_cells": [-45.0, -27.1]}, "400 °C": {"r²SCAN": -14.2, "r²SCAN+rVV10": -14.1, "PBEsol": -11.5, "HSE06": -14.2, "DD-PBE0": -14.5, "r²SCAN's_slowest_and_fastest_cells": [-19.2, -9.2]}}, "by_cell": {"cell 1": {"search": "5 paths that a learned potential proposed, 636 pulls and 15 bands met 188 sites and 56 converged saddles, in 27,323 force calls, of which the last 9,812 gained little or nothing.", "barrier_eV": {"r²SCAN": 4.3, "r²SCAN+rVV10": 4.29, "PBEsol": 3.81, "HSE06": 4.2, "DD-PBE0": 4.22}, "r²SCAN": {"lowest_site": {"film's_bonds_changed": "none", "neighbours_Å": "O 2.40, Si 3.14", "guest's_Bader_charge_e": 0.76, "cell's_moment_μB": 0, "film's_strain_energy_eV": 0.51, "atoms_within_3.6_Å_of_the_guest_xyz": "O -1.63 1.76 -0.04; O 0.74 1.74 -2.11; O 1.39 -0.97 -2.31; O -1.57 0.14 -2.56; O 2.67 1.26 0.75; O -1.35 -1.75 2.14; Si 0.21 -1.85 2.53; O 0.81 -0.42 3.01; O 1.00 -2.68 1.34; O 0.63 2.88 1.18; O -1.90 1.18 2.51; O -2.95 -1.43 -0.79; Y 2.92 0.48 -1.76; Si -2.29 2.21 1.34; Si -2.43 -1.18 -2.29"}, "highest_top": {"distance_from_the_lowest_site_Å": 3.1, "film's_bonds_changed_since_then": {"broken": {"Y–O": 7}, "made": {"Y–O": 6}}, "neighbours_Å": "O 2.21, O 2.58, O 2.67", "guest's_Bader_charge_e": 0.7, "cell's_moment_μB": 0, "highest_filled_level": {"over_the_film's_valence_edge_eV": 0.92, "share_on_the_guest": 0.29}, "film's_strain_energy_eV": 3.75, "atoms_within_3.6_Å_of_the_guest_xyz": "O 2.07 0.76 0.14; O -1.85 1.73 -0.51; O -2.40 -0.91 -0.73; O 0.54 0.45 -2.63; O -0.49 -2.74 -0.33; Y 2.32 -0.87 1.45; Si -2.87 0.55 -0.04; O 2.23 -1.78 -0.83; Si -1.99 -2.38 -0.02; Y -0.99 2.15 -2.53; O -3.14 0.36 1.53; O -2.05 -2.41 1.61"}, "hops": [{"top_eV": 4.3, "neighbours_at_the_top_Å": "O 2.21, O 2.58, O 2.67", "next_site_eV": 2.36, "neighbours_there_Å": "O 2.34, O 2.46, O 2.66, Y 3.06", "guest_moves_Å": 3.9, "film's_largest_move_Å": 2.7, "lesser_sites_passed": 3}, {"top_eV": 4.08, "top_is": "the highest point of a pull or a band, as no saddle converged", "neighbours_at_the_top_Å": "O 2.30, O 2.32, Y 2.92", "next_site_eV": 0.74, "neighbours_there_Å": "O 2.29, O 2.55, Y 3.07", "guest_moves_Å": 0.2, "film's_largest_move_Å": 1.2}, {"top_eV": 3.48, "neighbours_at_the_top_Å": "O 2.34, O 2.49, O 2.68, Y 2.96", "next_site_eV": 1.51, "neighbours_there_Å": "O 2.44, O 2.48", "guest_moves_Å": 4.3, "film's_largest_move_Å": 3.5, "lesser_sites_passed": 4}, {"top_eV": 3.81, "top_is": "the highest point of a pull or a band, as no saddle converged", "neighbours_at_the_top_Å": "O 2.33, O 2.51, O 2.61, Y 3.10", "next_site_eV": 0.43, "neighbours_there_Å": "O 2.45, O 2.59, O 2.62", "guest_moves_Å": 0.2, "film's_largest_move_Å": 1.1, "lesser_sites_passed": 6}, {"top_eV": 3.84, "top_is": "the highest point of a pull or a band, as no saddle converged", "neighbours_at_the_top_Å": "O 2.64, Si 2.89", "next_site_eV": 1.56, "neighbours_there_Å": "O 2.62, O 2.66, O 2.67", "guest_moves_Å": 1.1, "film's_largest_move_Å": 3.1, "lesser_sites_passed": 3}, {"top_eV": 3.84, "neighbours_at_the_top_Å": "O 2.27, O 2.60, O 2.60, Y 3.11, Y 3.18", "next_site_eV": 3.81, "neighbours_there_Å": "O 2.30, O 2.53, O 2.55, Y 3.12, Y 3.14", "guest_moves_Å": 4.7, "film's_largest_move_Å": 2.0, "lesser_sites_passed": 1}], "film's_bonds_changed_at_the_end": {"broken": {"Y–O": 37, "Si–O": 2}, "made": {"Y–O": 35, "Si–O": 3}}, "lasting_change_in_the_film_eV": 1.41}}, "cell 2": {"search": "7 paths that a learned potential proposed, 734 pulls (23 of them drawing together atoms of the film that had lost a bond) and 17 bands met 154 sites and 56 converged saddles, in 26,610 force calls, of which the last 7,341 gained little or nothing.", "barrier_eV": {"r²SCAN": 2.97, "r²SCAN+rVV10": 2.95, "PBEsol": 2.73, "HSE06": 3.05, "DD-PBE0": 3.12}, "r²SCAN": {"lowest_site": {"film's_bonds_changed": {"broken": {"Y–O": 13, "Si–O": 3}, "made": {"Y–O": 10, "Si–O": 3}}, "neighbours_Å": "O 2.59, O 2.61", "guest's_Bader_charge_e": 0.76, "cell's_moment_μB": 0, "highest_filled_level": {"over_the_film's_valence_edge_eV": 0.14, "share_on_the_guest": 0.35}, "film's_strain_energy_eV": 0.2, "atoms_within_3.6_Å_of_the_guest_xyz": "O -1.15 2.20 -0.72; O -1.73 -0.72 -1.82; O -1.52 -1.36 1.80; O 0.75 -1.56 -2.13; O 1.50 -1.42 1.88; O 1.85 1.63 1.54; O 1.59 2.31 -1.01; Si -0.80 -1.74 -2.67; Si 0.14 3.08 -1.28; O 3.03 -0.78 -1.31; O -3.30 0.52 0.76; Si -3.02 -0.97 1.32; Si 2.60 2.31 0.32; Y -0.10 -3.21 1.45; O -1.57 2.10 2.47"}, "highest_top": {"distance_from_the_lowest_site_Å": 9.2, "film's_bonds_changed_since_then": {"broken": {"Y–O": 6, "Si–O": 1}, "made": {"Si–O": 1, "Y–O": 12}}, "neighbours_Å": "O 2.27, O 2.45, O 2.51, O 2.64, Y 2.86", "guest's_Bader_charge_e": 0.74, "cell's_moment_μB": 0, "highest_filled_level": {"over_the_film's_valence_edge_eV": -0.08, "share_on_the_guest": 0.19}, "film's_strain_energy_eV": 2.62, "atoms_within_3.6_Å_of_the_guest_xyz": "O -0.99 0.47 1.99; O -2.01 -1.40 -0.05; O -0.61 2.40 0.39; O 0.46 -2.60 0.10; O 2.53 -0.81 -1.05; Y 1.04 -0.44 -2.63; Si -1.17 -2.79 0.15; Si -1.30 2.08 1.81; O 2.86 0.51 1.28; O -0.55 1.06 -3.17; Si -1.02 -0.60 3.20; O -0.66 -1.86 -2.90; O 0.13 -1.72 3.08; Si 3.58 -0.01 -0.08; Y -0.29 3.14 -1.74"}, "hops": [{"top_eV": 2.09, "neighbours_at_the_top_Å": "O 2.36, O 2.42, O 2.43, Y 3.11, Y 3.15", "next_site_eV": 0.64, "neighbours_there_Å": "O 2.51, O 2.64, Y 3.28", "guest_moves_Å": 6.5, "film's_largest_move_Å": 1.1, "lesser_sites_passed": 3}, {"top_eV": 1.67, "neighbours_at_the_top_Å": "O 2.50, O 2.67, O 2.68, Y 3.31", "next_site_eV": 0.67, "neighbours_there_Å": "O 2.49, O 2.68, Y 3.25", "guest_moves_Å": 0.1, "film's_largest_move_Å": 1.3}, {"top_eV": 2.74, "top_is": "the highest point of a pull or a band, as no saddle converged", "neighbours_at_the_top_Å": "O 2.49, O 2.59, O 2.63, O 2.71", "next_site_eV": 0.7, "neighbours_there_Å": "O 2.54, O 2.70, O 2.70, O 2.71", "guest_moves_Å": 0.1, "film's_largest_move_Å": 0.8}, {"top_eV": 2.97, "neighbours_at_the_top_Å": "O 2.27, O 2.45, O 2.51, O 2.64, Y 2.86", "next_site_eV": 1.83, "neighbours_there_Å": "O 2.52, O 2.63, O 2.66, O 2.67, O 2.69, Y 3.05", "guest_moves_Å": 7.9, "film's_largest_move_Å": 1.3, "lesser_sites_passed": 1}], "film's_bonds_changed_at_the_end": {"broken": {"Y–O": 7, "Si–O": 1}, "made": {"Si–O": 1, "Y–O": 7}}, "lasting_change_in_the_film_eV": -0.15}}}, "doubts": ["Some of these results are doubtful; see the notes after them."], "notes_on_the_results": {"doubts": ["In cell 1 the guest leaves the film damaged, so a lower way probably exists, which may be a collective one."]}, "run_times": ["further relaxations at one charge, in r²SCAN at the searches' cutoff, in our DFT code, 2 runs (111 atoms): 49 to 60 s each on one H100.", "a stretch of the search for hops, in r²SCAN at the searches' cutoff, in our DFT code, 5 runs (111 atoms): 326 to 2,305 s each on one H100.", "searches for saddles and their ends with a learned potential, and not DFT, 4 runs (111 atoms): 263 to 633 s each on one shared H100.", "saddles from proposed paths, in r²SCAN at the searches' cutoff, in our DFT code, 2 runs (111 atoms): 99 to 108 s each on one H100.", "single points in r²SCAN, with the search for lower states, in our DFT code, 8 runs (110 to 111 atoms): 96 to 589 s each on 8 vCPUs (AMD EPYC 9755).", "single points in r²SCAN, then r²SCAN+rVV10, then PBEsol, with the search for lower states, in our DFT code, 4 runs (111 atoms): 130 to 219 s each on 8 vCPUs (AMD EPYC 9755).", "single points in HSE06, then DD-PBE0, with the search for lower states, in our DFT code, 4 runs (111 atoms): 16 to 33 s each on one H100.", "relaxations of the film with the guest taken out, in r²SCAN at the searches' cutoff, in our DFT code, 2 runs (110 atoms): 353 to 600 s each on 4 vCPUs (AMD EPYC 9755)."]}